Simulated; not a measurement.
{"formula": "AgInTiTe3", "space_group": "P2_1/m", "property": "Bader charges", "method": {"name": "r²SCAN+rVV10, with Bader's analysis of the density", "program": "our DFT code", "known_error": "In our tests on over 100 crystals, our DFT code's and VASP's mean charges of an element differed by 0.01 e in the median, and by about 0.3 e at most, in perchlorates, where our DFT code's match a calculation with all the electrons."}, "notes": ["Sites are numbered by element in the order of the structure's list, and are given only where an element's atoms differ by 0.05 e or more.", "A Bader charge is not an oxidation state: in a salt it's usually smaller, and in an alloy it also counts how the atoms share the space.", "Our own script averages the atoms' charges, and gives any maximum of the density on a bond between two like atoms of a non-metal or metalloid to those atoms.", "Electrons between the atoms, as in an electride, count as an atom's unless the density has a maximum there.", "The values leave out spin–orbit coupling.", "The remaining notes are on the crystal's structure and ground state.", "r²SCAN+rVV10 puts Cu's and Ag's filled d levels too high, so such a compound's gap is typically 0.6 to 1.1 eV too narrow, and can close."], "values": {"mean_charges_e": {"Ag": 0.02, "In": 0.59, "Ti": 1.49, "Te": -0.7}, "charges_of_unlike_sites_e": {"Te1": -0.72, "Te2": -0.8, "Te3": -0.58}, "mean_basin_volumes_Å3": {"Ag": 19.8, "In": 27.1, "Ti": 11.3, "Te": 34.9}}, "structure": {"cell": {"a": 8.389, "b": 4.023, "c": 10.199, "beta": 108.9}, "sites": [["Ag", "2e", 0.0719, 0.25, 0.1007], ["In", "2e", 0.2557, 0.25, 0.776], ["Ti", "2e", 0.7022, 0.25, 0.6718], ["Te", "2e", 0.0851, 0.25, 0.3705], ["Te", "2e", 0.55, 0.25, 0.3764], ["Te", "2e", 0.7138, 0.25, 0.9428]], "relaxed_in": "r²SCAN+rVV10", "starting_structure": "a calculated one from the Alexandria database"}, "ground_state": {"method": "r²SCAN+rVV10", "program": "our DFT code", "energy_above_hull_meV_per_atom": 88, "magnetic_order": "none"}, "run_times": {"this_property": ["Our DFT code, r²SCAN+rVV10 single point with Bader charges (12 atoms, 270 k-points): 27 s on 16 vCPUs (AMD EPYC)."]}}